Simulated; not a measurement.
{"formula": "Ni2IrZn", "space_group": "Pmm2", "property": "electric field gradients and quadrupole couplings", "method": {"name": "r²SCAN", "program": "our DFT code", "known_error": "These runs use our DFT code's usual PAW data, as the ground state did."}, "notes": ["The gradients are for atoms at rest. Vzz is the tensor's principal value of largest size. A coupling is the size of eQVzz/h, for the isotope's tabulated quadrupole moment Q (Stone, IAEA, INDC(NDS)-0833, 2021). A site's number counts its element's sites in the structure's order.", "Spin–orbit coupling is left out, which can move the gradients at and beside Ir. In our tests it moved some heavy elements' by next to nothing, and Bi's in Bi₂Se₃ by over half.", "The gradients are those of the magnetic state, whose order, uneven filling of the orbitals or slight distortion can give a site a gradient or an asymmetry that the structure's symmetry forbids. Where it makes a site's atoms differ, the largest is given. An NQR line leaves out the hyperfine field of that order, which would split it."], "caution": "Some of these results are doubtful; see the notes after them.", "structure": {"cell": {"a": 2.618, "b": 4.199, "c": 4.395}, "sites": [["Ni", "1a", 0, 0, 0], ["Ni", "1b", 0, 0.5, 0.358], ["Ir", "1c", 0.5, 0, 0.49], ["Zn", "1d", 0.5, 0.5, 0.865]], "relaxed_in": "r²SCAN", "starting_structure": "a calculated one from the Alexandria database"}, "values": {"sites": {"Ni1": {"Vzz_1e21_V_per_m2": -2.8, "asymmetry": 0.18, "isotope": "61Ni", "quadrupole_coupling_size_MHz": 11.0, "highest_NQR_line_MHz": 5.51}, "Ni2": {"Vzz_1e21_V_per_m2": -1.7, "asymmetry": 0.76, "isotope": "61Ni", "quadrupole_coupling_size_MHz": 6.64, "highest_NQR_line_MHz": 3.63}, "Ir": {"Vzz_1e21_V_per_m2": -0.98, "asymmetry": 0.18, "Vzz_axis": "along c", "isotope": "191Ir", "quadrupole_coupling_size_MHz": 19.4, "highest_NQR_line_MHz": 9.72}, "Zn": {"Vzz_1e21_V_per_m2": 3.33, "asymmetry": 0.46, "isotope": "67Zn", "quadrupole_coupling_size_MHz": 9.82, "highest_NQR_line_MHz": 2.84}}}, "ground_state": {"method": "r²SCAN", "program": "our DFT code", "energy_above_hull_meV_per_atom": 34, "magnetic_order": "ferromagnetic", "kind_of_order_is_decided_in_this_method": false}, "notes_on_the_results": {"notes": ["By Löwdin's projections in our DFT code, Ir's d orbitals hold 8.11 electrons, and dxy + dx²−y² − (dxz + dyz)/2 − dz² is −0.10, with z along the axis of Vzz. These counts move charge from anions to cations, so they compare only between sites with like neighbours, and to about 0.03 electron. A positive imbalance makes Vzz more positive, but uneven p orbitals, which aren't counted, often outweigh it.", "The gradient at Ir is less sure than the known error says.", "The gradient at Ni1 and Ni2 is less sure than the known error says. In our repeats of gradients over 0.3 × 10²¹ V/m² that passed our other checks, our DFT code's and VASP's sizes differed by over a quarter at 17 of 48 sites of Ni, against 4% of the sites of most other elements.", "At Ni1, Ni2 and Zn, a coarser mesh of k-points may change the gradient by up to a quarter, or by 0.04 × 10²¹ V/m² where it is small.", "The remaining notes are on the crystal's structure and ground state.", "Another structure of this formula, one from Alexandria in space group Cmmm, lies 23 meV per atom below the crystal.", "The magnetic order is undecided, since the lowest states are too close to rank with confidence. DFT often gives a metal weak moments that the real one lacks, so this one's may not be real.", "The moments vanish in a run with spin–orbit coupling, so the magnetic order that is given may exist only without it."]}, "run_times": {"this_property": ["Our DFT code, r²SCAN single point with electric field gradients (4 atoms, 20,520 k-points, spin-polarised): 5.1 min on 16 vCPUs (Intel Xeon).", "Our DFT code, r²SCAN single point with electric field gradients on a coarser k-mesh as a check (4 atoms, 8,008 k-points, spin-polarised): 5.6 min on 16 vCPUs (Intel Xeon).", "Our DFT code, r²SCAN single point (4 atoms, 4,356 k-points, spin-polarised): 2.5 min on 16 vCPUs (Intel Xeon).", "Together these used 3.5 vCPU-hours."]}}